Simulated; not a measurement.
{"formula": "RbGa2Bi2", "space_group": "I4/mmm", "property": "Bader charges", "method": {"name": "r²SCAN+rVV10, with Bader's analysis of the density", "program": "our DFT code", "known_error": "In our tests on over 100 crystals, our DFT code's and VASP's mean charges of an element differed by 0.01 e in the median, and by about 0.3 e at most, in perchlorates, where our DFT code's match a calculation with all the electrons."}, "notes": ["A Bader charge is not an oxidation state: in a salt it's usually smaller, and in an alloy it also counts how the atoms share the space.", "Our own script averages the atoms' charges, and gives any maximum of the density on a bond between two like atoms of a non-metal or metalloid to those atoms.", "Electrons between the atoms, as in an electride, count as an atom's unless the density has a maximum there.", "The values leave out spin–orbit coupling."], "structure": {"cell": {"a": 4.682, "c": 14.971}, "sites": [["Rb", "2a", 0, 0, 0], ["Ga", "4d", 0, 0.5, 0.25], ["Bi", "4e", 0, 0, 0.3604]], "relaxed_in": "r²SCAN+rVV10", "starting_structure": "a calculated one from the Alexandria database"}, "values": {"mean_charges_e": {"Rb": 0.77, "Ga": 0.16, "Bi": -0.55}, "mean_basin_volumes_Å3": {"Rb": 31.2, "Ga": 22.8, "Bi": 43.6}}, "ground_state": {"method": "r²SCAN+rVV10", "program": "our DFT code", "energy_above_hull_meV_per_atom": 14, "magnetic_order": "none"}, "notes_on_the_results": {"notes": ["The remaining notes are on the crystal's structure and ground state.", "Spin–orbit coupling takes the ground state's density of states at the Fermi level from 0.13 to 0.17 per eV per atom."]}, "run_times": {"this_property": ["Our DFT code, r²SCAN+rVV10 single point with Bader charges (5 atoms, 576 k-points): 21 s on 4 vCPUs (Intel Xeon)."]}}